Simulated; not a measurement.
{"formula": "HoIr2", "space_group": "Fd-3m", "property": "relaxed structure and ground state", "method": {"name": "r²SCAN+rVV10", "program": "our DFT code", "spin_orbit_shift_from": {"band gap": "r²SCAN+SOC in VASP"}, "in_general": "The crystal is relaxed with density functional theory in our DFT code, a plane-wave PAW code, using r²SCAN+rVV10, with spin. That is r²SCAN, a meta-GGA functional, with the nonlocal rVV10 term for dispersion forces. DFT starts from a learned potential's guess (PET-MAD or PET-OMat) where that lies near the starting structure, and from the starting structure too where the guess goes far. A few collinear magnetic orders are tried wherever a moment survives, and the relaxation keeps the starting symmetry unless such an order lowers it. All this is at 0 K, for perfectly ordered crystals, without zero-point energy, spin–orbit coupling or a Hubbard U.", "caveats": ["Holding 4f in the core leaves false steps in formation energy. Beyond La's own error against measurement, our sesquioxides in plain r²SCAN are bound too weakly by 0.4 eV for each Pr, 0.25 for Nd and 0.1 for Sm, and too strongly by up to 0.1 for Tb to Er and 0.2 for Tm.", "The steps are smaller in alloys. The energy above competing phases mostly cancels these steps. A frozen 4f shell overstates the lanthanides' contraction. In our r²SCAN tests against measured cells, insulators' volumes were typically 2% too large with Pr or Nd and 1 to 2% too small with Dy to Tm, against 0.5% too large with Y, La or Lu.", "Our PAW files hold the 4f electrons of Ho in the core, as those of a trivalent ion, so its 4f moments and levels are left out unless a method treats that shell by name."]}, "notes": ["Ho is calculated as trivalent, with its 4f electrons held in the core, so their moment and levels are left out. Its PAW file is pslibrary's, regenerated by Quantum ESPRESSO 7.5's atomic code with an added f projector that was set by agreement with VASP.", "Holding 4f in the core leaves false steps in formation energy. Beyond La's own error against measurement, our sesquioxides in plain r²SCAN are bound too weakly by 0.4 eV for each Pr, 0.25 for Nd and 0.1 for Sm, and too strongly by up to 0.1 for Tb to Er and 0.2 for Tm. Gd's and Lu's, with 4f in the valence, are 0.15 and 0.2 too weak on that scale. The steps are smaller in alloys. The energy above competing phases mostly cancels these steps. A frozen 4f shell overstates the lanthanides' contraction. In our r²SCAN tests against measured cells, insulators' volumes were typically 2% too large with Pr or Nd and 1 to 2% too small with Dy to Tm, against 0.5% too large with Y, La or Lu."], "values": {"volume_Å3_per_atom": 17.44, "density_g_per_cm3": 17.43, "band_gap_eV": 0.0, "band_gap_with_spin_orbit_eV": 0.0, "magnetic_order_without_4f_moments": "none"}, "structure": {"origin_choice": 2, "cell": {"a": 7.481}, "sites": [["Ho", "8a", 0.125, 0.125, 0.125], ["Ir", "16d", 0.5, 0.5, 0.5]], "relaxed_in": "r²SCAN+rVV10", "starting_structure": "a measured one from the Crystallography Open Database", "before_relaxation": {"space_group": "Fd-3m", "origin_choice": 2, "cell": {"a": 7.503}, "sites": [["Ho", "8a", 0.125, 0.125, 0.125], ["Ir", "16d", 0.5, 0.5, 0.5]]}}, "measured": ["Measured at an unlisted temperature: a = 7.503 Å (Felcher and Koehler, Physical Review 131, 1518, 1963; COD 1523599). The relaxed volume is 0.9% smaller."], "notes_on_the_results": {"notes": ["Relaxed HoIr₂: space group Fd-3m, 6 atoms in the primitive cell, 17.44 Å³ per atom, 17.43 g/cm³", "Neighbours: Ho has 12 Ir at 3.10 Å and 4 Ho at 3.24 Å. Ir has 6 Ir at 2.64 Å and 6 Ho at 3.10 Å [icosahedron].", "Formation energy: −0.910 eV per atom, from hcp Ho (space group P6_3/mmc) and fcc Ir (space group Fm-3m).", "Magnetism: no moments. No lower state came from starting with parallel spins. Ho's 4f moment is left out, since its 4f electrons are held in the core.", "Band gap (r²SCAN+rVV10): none, so it is a metal. The density of states at the Fermi level, averaged over about 0.1 eV, is 0.51 per eV per atom.", "In VASP's r²SCAN it is a metal with spin–orbit coupling and without it. The coupling raises the density of states at the Fermi level by 0.12 per eV per atom, which would take the value in our DFT code's r²SCAN+rVV10 to 0.63.", "In VASP's r²SCAN the coupling lowers the formation energy by 0.020 eV per atom, which would take the value in our DFT code's r²SCAN+rVV10 to −0.930."]}, "run_times": {"this_calculation": ["Our DFT code, r²SCAN+rVV10 single point, 5 runs (6 atoms): from 8 s (7×7×7 k-mesh, light settings) to 11 s (5×5×5 k-mesh, spin-polarised) on 4 vCPUs (Intel Xeon), summing to 48 s.", "Our DFT code, r²SCAN+rVV10 relaxation (6 atoms, 7×7×7 k-mesh, 5 steps): 12 s on 4 vCPUs (Intel Xeon).", "Our DFT code, r²SCAN+rVV10 single point with band energies (6 atoms, 432 k-points, bands at 83 k-points): 14 s on 4 vCPUs (Intel Xeon)."]}}